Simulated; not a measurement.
{"step": "CHCHCCHCHO* + O* → CCHCCHCHO* + OH*", "face": "Ru(0001)", "about": "Part of a network of reactions for the thermal atomic layer deposition of Ru on itself. The slab was cut from the crystal at rev-vdW-DF2's lattice (a = 2.711, c = 4.276 Å), and is 6.4 Å thick, with its lowest 50% of atoms held. In rev-vdW-DF2's tests of this slab with Cl, CO and an adatom, a finer k-mesh than the energies' moved an energy of adsorption by up to 0.01 eV (0.5%), a wider cell (where the site was the same) by 0.01 eV (0.6%), and more held layers by 0.07 eV (3.3%), where the percentages are of those energies' mean size.", "method": "Plane-wave PAW DFT in our DFT code. rev-vdW-DF2 made the structures and vibrations, from starts that learned potentials proposed, and r²SCAN+rVV10, optB88-vdW and RPBE are single points on those structures. optB88-vdW is close kin to rev-vdW-DF2, so their agreement shows little, and RPBE has no dispersion, so it binds large fragments too weakly. A star marks what is adsorbed. Each fragment is alone in its cell on a clean face, where a film that grows is crowded and rough. Energies are electronic, with no zero-point energy unless they say so. The slab is Ru64, with its lowest 32 atoms held, in a cell of 1.02 nm² by 22.5 Å, with a dipole correction. Its k-mesh is 2×2 shifted for structures and 3×3 shifted for energies, which are extrapolated from a Gaussian smearing of 0.2 eV. Each energy had a search for lower electronic states. rev-vdW-DF2's also tested for a magnet, and the other methods have spin only where it found one. Wavenumbers are with the slab held still, so by the reduced mass the stretch of a bond to one of its atoms is too low, by up to about half where that atom is much the lighter. Reactants and products are each at their lowest found, and apart, from runs that aren't among those timed here. Atoms count as bonded within 1.22 times the sum of their covalent radii plus 0.1 Å, and hollows of different stacking aren't told apart.", "search": "The learned potential PET-MAD began 18 scans and 40 guesses with the bonds half made, and refined the lowest, which it also tried at 24 other places. Another learned potential climbed from 32 copies of the lowest tops. DFT tried 3 of the lowest paths, and a lower one may exist. Moves between sites and conformers are taken to be faster than the step. One calculator jumped between all these structures, which is the likely cause of any warning on its trajectory's energy.", "known_errors": ["Against 15 barriers of small molecules on Ru, Rh, Ir and NiAl, derived from measurements (three are those of functionals that match molecular beams, one of them RPBE), the mean absolute error was 0.41 eV (46% of the mean size) in rev-vdW-DF2, 0.50 (55%) in r²SCAN+rVV10, 0.35 (39%) in optB88-vdW and 0.16 (18%) in RPBE. On average rev-vdW-DF2 put the 7 from the gas 0.56 eV (77%) too low, the 5 splittings on the surface 0.29 eV (31%) too low and the 3 recombinations 0.28 eV (22%) too high. In rev-vdW-DF2, 29 differences between them of over 0.2 eV (0.87 on average) were 58% off, and 86% had the right sign. So rev-vdW-DF2 missed our pass mark (0.2 eV and 25%, with differences under 50% off and 85% right in sign). RPBE met it. Trends between faces are barely tested. No measured case had a halogen, a precursor or a large ligand, or was on Mo or a silicide.", "A random 162 steps were searched again on PET-MAD alone, about three times as hard and from another seed. In rev-vdW-DF2 its top was over 0.1 eV lower (about 14% of a typical barrier) in 24, and that much higher in 11. Only 10 of the lower ones were converged saddles that lead to the products, and those were at most 0.5 eV lower.", "As a test of the program alone, VASP made r²SCAN+rVV10 single points on the same structures for 1099 steps of smaller fragments without spin. Its barriers differed from our DFT code's by a mean 0.004 eV (0.6% of their mean size), and by at most 0.03."], "outcome": "The top is a saddle that was converged on DFT's forces, with a negative curvature along its mode. DFT relaxations from its two sides gave the structures before and after it. Those could stop at 0.05 eV/Å, so either may be a shelf and no true minimum.", "top_above_the_reactants_eV": {"rev-vdW-DF2": 1.46, "r²SCAN+rVV10": 1.58, "optB88-vdW": 1.47, "RPBE": 1.48, "range": "0.12 eV, 8% of their mean size (0.12 eV without RPBE)"}, "reaction_energy_eV": {"rev-vdW-DF2": 0.49, "r²SCAN+rVV10": 0.52, "optB88-vdW": 0.46, "RPBE": 0.46, "range": "0.06 eV, 12% of their mean size (0.06 eV without RPBE)", "signs": "agree"}, "rates": {"about": "By transition-state theory, at kT/h over the highest in free energy of the top and the two sides, with no tunnelling, diffusion or count of equivalent paths. Where two fragments meet, a constant is per site, and is to be multiplied by both coverages. The adsorbate's atoms vibrate harmonically on a rigid slab, with imaginary modes and those under 50 cm⁻¹ raised to that, which understates the entropy of what is loosely bound.", "°C": [200, 300, 400], "forward": {"rev-vdW-DF2_zero_point_change_to_the_top_eV": -0.1, "rev-vdW-DF2_prefactor_over_the_top_at_300_°C_per_s": "1.7e+13", "log10_rate_constant_per_s": {"rev-vdW-DF2": [-1.3, 1.3, 3.1], "r²SCAN+rVV10": [-2.6, 0.3, 2.3], "optB88-vdW": [-1.4, 1.2, 3.0], "RPBE": [-1.6, 1.1, 3.0], "range": [1.3, 1.0, 0.8], "range_without_RPBE": [1.3, 1.0, 0.8]}}, "backward": {"rev-vdW-DF2_zero_point_change_to_the_top_eV": -0.13, "rev-vdW-DF2_prefactor_over_the_top_at_300_°C_per_s": "4.2e+12", "log10_rate_constant_per_s": {"rev-vdW-DF2": [3.6, 5.2, 6.3], "r²SCAN+rVV10": [2.8, 4.5, 5.7], "optB88-vdW": [3.3, 4.9, 6.1], "RPBE": [3.1, 4.8, 6.0], "range": [0.8, 0.7, 0.6], "range_without_RPBE": [0.8, 0.7, 0.6]}}}, "in_rev-vdW-DF2": {"apart": {"CHCHCCHCHO*": "C to 3 Ru (×3); C to 1 Ru (×2); H to 1 Ru; O to 1 Ru", "O*": "O to 3 Ru", "CCHCCHCHO*": "C to 3 Ru; C to 1 Ru (×3); C to 2 Ru; O to 1 Ru", "OH*": "O to 3 Ru"}, "along_the_path": {"before": {"eV_against_the_top_on_the_structures_mesh": -1.26, "parting_C1–H2_Å": 1.1, "forming_H2–O11_Å": 2.33, "bonded": "C to 3 Ru (×2); C to 1 Ru (×2); O to 1 Ru; O to 3 Ru"}, "top": {"eV_against_the_top_on_the_structures_mesh": 0.0, "parting_C1–H2_Å": 1.49, "forming_H2–O11_Å": 1.27, "bonded": "C to 3 Ru; H to 1 Ru; C to 1 Ru (×2); C to 2 Ru; O to 1 Ru; O to 3 Ru"}, "after": {"eV_against_the_top_on_the_structures_mesh": -0.78, "parting_C1–H2_Å": 3.07, "forming_H2–O11_Å": 0.98, "bonded": "C to 3 Ru; C to 1 Ru (×2); C to 2 Ru; O to 1 Ru; O to 3 Ru"}}, "at_the_top": {"bonds_to_the_slab_Å": {"C1–Ru(s)": [2.0, 2.15, 2.16], "H2–Ru(s)": [1.97], "C3–Ru(s)": [2.19], "C5–Ru(s)": [2.1, 2.29], "C6–Ru(s)": [2.22], "O10–Ru(s)": [2.04], "O11–Ru(s)": [2.06, 2.15, 2.19]}, "own_bonds_Å": {"C1–C3": 1.44, "C3–C5": 1.45, "C5–C6": 1.46, "C6–C8": 1.42, "C8–O10": 1.31}, "bader_charge_e": -1.8, "bader_charges_e": {"C1": -0.57, "C3": -0.08, "C5": -0.25, "C6": -0.12, "C8": 0.65, "O10": -1.05, "O11": -0.93}, "work_function_eV": {"clean": 5.3, "with_it": 4.86}, "d_band_centre_of_the_bonded_atoms_when_clean_eV": -1.46, "largest_move_of_a_slab_atom_Å": 0.14, "wavenumbers_cm-1": "1625i 118 162 201 244 263 308 337 378 395 424 438 444 486 539 588 715 788 824 851 878 966 1104 1123 1153 1256 1274 1368 1378 1390 2937 2999 3001", "structure_Å": "C1 0.00 0.00 1.38; H2 1.43 -0.09 1.80; C3 -1.16 -0.41 2.12; H4 -1.09 -1.14 2.94; C5 -2.45 0.09 1.69; C6 -3.64 -0.57 2.20; H7 -3.52 -1.49 2.79; C8 -4.94 0.00 2.25; H9 -5.74 -0.61 2.70; O10 -5.23 1.26 2.04; O11 2.66 -0.05 1.47; Ru(s) -1.34 -1.02 0.03; Ru(s) 1.35 -1.03 0.07; Ru(s) 0.01 1.50 0.05; Ru(s) -2.67 1.40 0.07; Ru(s) -4.10 -1.01 0.07; Ru(s) -5.39 1.40 0.01; Ru(s) 4.02 -0.99 0.04; Ru(s) 2.73 1.44 0.04"}}, "run_times": ["a search for a fragment's poses with the learned potential PET-MAD (74 atoms): 243 s on 16 vCPUs (AMD EPYC).", "a search for a step's saddles with the learned potential PET-MAD (75 atoms): 1,357 s on 16 vCPUs (AMD EPYC).", "rev-vdW-DF2 search for a saddle and its ends in our DFT code, with the learned potential PET-MAD choosing the steps, 2 runs (75 atoms): 307 to 541 s each on 16 vCPUs (AMD EPYC).", "rev-vdW-DF2 relaxation of a slab in our DFT code (64 atoms): 29 s on 16 vCPUs (AMD EPYC).", "rev-vdW-DF2 single point on a slab in our DFT code, with a search for lower electronic states, 3 runs (64 to 75 atoms): 16 to 310 s each on 16 vCPUs (AMD EPYC).", "r²SCAN+rVV10 single point on a slab in our DFT code, with a search for lower electronic states, 2 runs (64 to 75 atoms): 127 to 130 s each on 16 vCPUs (AMD EPYC).", "optB88-vdW single point on a slab in our DFT code, with a search for lower electronic states, 2 runs (64 to 75 atoms): 32 to 39 s each on 16 vCPUs (AMD EPYC).", "RPBE single point on a slab in our DFT code, with a search for lower electronic states, 2 runs (64 to 75 atoms): 24 to 41 s each on 16 vCPUs (AMD EPYC).", "searches for saddles and their ends with a learned potential, and not DFT (75 atoms): 11 s on one shared H100.", "rev-vdW-DF2 force constants of an adsorbate by finite differences in our DFT code, 2 runs (75 atoms): 308 to 478 s each on 16 vCPUs (AMD EPYC)."]}